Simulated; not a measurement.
{"fragment": "Ti(HI)NI", "formula": "TiHNI2", "face": "TiN(100)", "about": "Part of a network of reactions for the thermal atomic layer deposition of TiN on itself. The slab was cut from the crystal at rev-vdW-DF2's lattice (a = 4.230 Å), and is 6.4 Å thick, with its lowest 50% of atoms held and N and Ti outermost. In rev-vdW-DF2 it had the lowest surface energy of 6 endings with the film's own formula, of 6 low-index faces that aren't polar, each in its smallest cell. In rev-vdW-DF2's tests of this slab with Cl, CO and an adatom, a finer k-mesh than the energies' moved an energy of adsorption by up to 0.03 eV (1.4%), a wider cell (where the site was the same) by 0.010 eV (0.5%), and more held layers by 0.12 eV (6.2%), where the percentages are of those energies' mean size. Its low work function can bring the program's warning of density in the vacuum, but 7.5 Å more vacuum moved the energies of NH₃, NH₂ and Br by under 0.001 eV (0.1% of their binding). Vibrations are taken on a rigid slab, so by the reduced mass the stretch of a bond to one of its N, other than H's, can be a quarter or more too low.", "method": "Plane-wave PAW DFT. rev-vdW-DF2 made the structures and vibrations, from starts that learned potentials proposed, and r²SCAN+rVV10, optB88-vdW and RPBE are single points on those structures. optB88-vdW is close kin to rev-vdW-DF2, so their agreement shows little, and RPBE has no dispersion, so it binds large fragments too weakly. A star marks what is adsorbed. Each fragment is alone in its cell on a clean face, where a film that grows is crowded and rough. Energies are electronic, with no zero-point energy unless they say so. The slab is Ti48N48, with its lowest 48 atoms held, in a cell of 1.07 nm² by 25 Å, with a dipole correction. Its k-mesh is 2×2 shifted for structures and 3×3 for energies, which are extrapolated from a Gaussian smearing of 0.2 eV. Each energy had a search for lower electronic states. rev-vdW-DF2's also tested for a magnet, and the other methods have spin only where it found one. Free molecules and solids were relaxed in rev-vdW-DF2 too, in cells and meshes of their own, and each method has one cutoff for them and the slab. Atoms count as bonded within 1.22 times the sum of their covalent radii plus 0.1 Å, and hollows of different stacking aren't told apart. Wavenumbers are with the slab held still, so by the reduced mass the stretch of a bond to one of its atoms is too low, by up to about half where that atom is much the lighter.", "search": "The learned potential PET-MAD relaxed 112 starts, which were made by docking it at random sites. It then tried 64 changes to the lowest. Another learned potential relaxed 144 more starts. DFT relaxed 3 of the proposed structures.", "known_errors": ["Against 9 binding energies of H, O and small molecules on Ru, Rh and Ir, derived from measurements, the mean absolute error was 0.33 eV (29% of the mean size) in rev-vdW-DF2, 0.49 (43%) in r²SCAN+rVV10, 0.33 (29%) in optB88-vdW and 0.29 (25%) in RPBE. In rev-vdW-DF2, all of them were too strong. RPBE's error is mostly that of NH₃ and two alkanes, which it binds too weakly or not at all. In rev-vdW-DF2, 7 differences between them of over 0.2 eV (0.61 on average) were 25% off, and 100% had the right sign. So rev-vdW-DF2 missed our pass mark (0.2 eV and 25%, with differences under 50% off and 85% right in sign). Trends between faces are barely tested. No measured case had a halogen, a precursor or a large ligand, or was on Mo or a compound.", "In all 26 whole reactions that were checked against tabulated enthalpies (of metal halides, carbonyls and RuO₄), all four methods put the way from the gaseous precursor to the film too far uphill, by a mean 1.6 to 1.9 eV a molecule (47% to 57% of the mean size). Their spread doesn't show this error, and how it's shared among the steps is unknown.", "A random 75 early fragments were searched again, about three times as hard and from another seed. In rev-vdW-DF2 that found a state over 0.1 eV lower (3% of a mean formation energy) in 6 of them, by at most 0.8 eV. The larger ones among them had had about 50 to 65 starts on PET-MAD, where later ones have 112."], "first_starts_that_became_something_else_on_PET-MAD": {"TiNI2* + H*": 71, "Ti(NH)I2*": 6, "TiHNI2*": 1, "TiNI* + HI*": 1}, "formation_energy_eV": {"reaction": "Ti(solid) + 2 HI(g) + NH3(g) → Ti(HI)NI* + 2 H2(g)", "rev-vdW-DF2": -2.57, "r²SCAN+rVV10": -2.91, "optB88-vdW": -2.92, "RPBE": -1.33, "range": "1.59 eV, 65% of their mean size (0.35 eV without RPBE)", "signs": "agree"}, "in_rev-vdW-DF2": {"bonded": "Ti to 1 N and 4 Ti; I to 1 Ti; N to 1 Ti", "bonds_to_the_slab_Å": {"Ti1–N(s)": [2.01], "Ti1–Ti(s)": [2.75, 3.04, 3.15, 3.29], "I4–Ti(s)": [3.05], "N5–Ti(s)": [1.88]}, "own_bonds_Å": {"Ti1–I2": 2.77, "I2–H3": 1.75, "Ti1–I4": 2.72, "Ti1–N5": 1.73}, "bader_charge_e": -0.51, "bader_charges_e": {"Ti1": 1.51, "I2": -0.15, "H3": -0.12, "I4": -0.59, "N5": -1.16}, "work_function_eV": {"clean": 3.17, "with_it": 4.02}, "d_band_centre_of_the_bonded_atoms_when_clean_eV": 0.79, "largest_move_of_a_slab_atom_Å": 0.33, "wavenumbers_cm-1": "19 32 38 54 69 98 185 217 228 279 303 395 561 827 1432", "poses_and_their_eV_above_it_on_the_structures_mesh": [["Ti to 1 N and 4 Ti; I to 1 Ti; N to 1 Ti", 0.0], ["Ti to 1 N and 4 Ti; I to 1 Ti; N to 1 Ti", 0.11]], "structure_Å": "Ti1 0.00 0.00 2.09; I2 -2.46 0.44 3.27; H3 -2.37 0.38 5.03; I4 2.32 1.13 2.95; N5 0.33 -1.69 2.03; Ti(s) -0.40 2.39 -0.15; Ti(s) 2.19 0.69 -0.07; Ti(s) -2.11 -0.18 -0.10; Ti(s) 0.46 -1.92 0.17; N(s) 0.04 0.25 0.09"}, "run_times": ["a search for a fragment's poses with the learned potential PET-MAD (101 atoms): 380 s on 16 vCPUs (AMD EPYC).", "relaxations with a learned potential, and not DFT (101 atoms): 17 s on one shared H100.", "rev-vdW-DF2 relaxation of a slab, 4 runs (96 to 101 atoms): 72 to 175 s each on 16 vCPUs (AMD EPYC, Intel Xeon).", "rev-vdW-DF2 single point on a slab, with a search for lower electronic states, 3 runs (96 to 101 atoms): 53 to 439 s each on 16 vCPUs (AMD EPYC, Intel Xeon).", "r²SCAN+rVV10 single point on a slab, with a search for lower electronic states, 2 runs (96 to 101 atoms): 141 to 370 s each on 16 vCPUs (AMD EPYC, Intel Xeon).", "optB88-vdW single point on a slab, with a search for lower electronic states, 2 runs (96 to 101 atoms): 53 to 142 s each on 16 vCPUs (AMD EPYC, Intel Xeon).", "RPBE single point on a slab, with a search for lower electronic states, 2 runs (96 to 101 atoms): 44 to 125 s each on 16 vCPUs (AMD EPYC, Intel Xeon).", "rev-vdW-DF2 force constants of an adsorbate by finite differences in the DFT code (101 atoms): 526 s on 16 vCPUs (AMD EPYC)."]}